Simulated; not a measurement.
{"formula": "Ti2GeC", "space_group": "P6_3/mmc", "property": "surface energy and work function", "of": {"face": "(1 0 -1 1)", "terminations": ["Ti, with C at 1.11 Å beneath it as cut", "Ge, with Ti at 0.45 Å and C at 1.09 Å beneath it as cut"]}, "method": {"name": "r²SCAN on a slab", "program": "dft", "known_error": "In our r²SCAN tests, work functions were 0.2 eV too low on average and up to 0.7 (37 faces of 16 crystals), and five elements' mean surface energies within 21% of measurement; compounds' are untested."}, "notes": ["The surface stress is rough: in our test on one face of a metal, it went from 0.8 to 1.9 N/m with the mesh and the thickness.", "The cut isn't flat, but goes round some atoms.", "The cut breaks 29.5 Ti–Ti (2.91 to 3.08 Å), 12.3 Ti–Ge (2.73 Å) and 9.8 Ti–C (2.12 Å) bonds per nm², for the two new faces together.", "The slab's two sides differ, so its energy and stress are their means, and any pair of numbers is in the order of the terminations.", "The slab is bare and stoichiometric. A learned potential (PET-OMat) chose its cut and starting positions, from which r²SCAN relaxed it, with its middle held. A reconstruction may have been missed, and no other thickness was tried."], "values": {"mean_surface_energy_J_per_m2": 2.09, "work_function_eV": [3.26, 4.13], "mean_tensile_surface_stress_averaged_over_directions_N_per_m": 2.1, "outer_atoms_move_out_from_slab_middle_A": [{"Ti": -0.2}, {"Ge": -0.05}]}, "structure": {"cell": {"a": 3.084, "c": 12.912}, "sites": [["Ti", "4f", "1/3", "2/3", 0.5893], ["Ge", "2c", "1/3", "2/3", 0.25], ["C", "2a", 0, 0, 0]], "relaxed_in": "r²SCAN", "starting_structure": "a calculated one from the Materials Project", "slab": {"atoms": 32, "thickness_A": 10.5, "surface_cell": {"a": 3.08, "b": 13.28, "gamma": 83.3}}}, "ground_state": {"method": "r²SCAN", "program": "dft", "energy_above_hull_meV_per_atom": 0, "magnetic_order": "none"}, "run_times": {"this_property": ["The learned potential PET-OMat, first guess at the structure, which DFT may not use (8 atoms): 7 s on 4 vCPUs (AMD EPYC).", "The learned potential PET-OMat, screening and relaxations of candidate slabs, 3 runs (at most 112 atoms): from 30 s (1 face) to 4.4 min (13 faces) on 16 vCPUs (AMD EPYC), summing to 6.0 min.", "r²SCAN relaxation in a fixed cell, 2 runs (32 atoms, 36 k-points, cell with vacuum, 5 steps): 28 to 84 s each on 16 vCPUs (AMD EPYC).", "r²SCAN relaxation in a fixed cell (8 atoms, 144 k-points, cell with vacuum, 4 steps): 21 s on 4 vCPUs (AMD EPYC).", "r²SCAN single point, 2 runs (32 atoms, 90 k-points, cell with vacuum): 37 s to 1.9 min each on 16 vCPUs (AMD EPYC).", "r²SCAN single point, 4 runs (8 atoms): from 21 s (1,944 k-points) to 2.2 min (2,250 k-points) on 4 vCPUs (AMD EPYC), summing to 4.1 min.", "Together these used 3.1 vCPU-hours.", "These runs were for 3 cuts of its faces together."]}}